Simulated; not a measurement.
{"formula": "Co2NiGa", "space_group": "Cmcm", "property": "magnetocrystalline anisotropy and orbital moments", "method": {"name": "r²SCAN with spin–orbit coupling, in the projected form, by second variation, summed by tetrahedra, without the spins' canting", "program": "dft", "known_error": "On 20 ferromagnetic metals in our tests, given their measured structures and orders, it had the measured easy direction for 16 and the anisotropy constant within a factor of two for 10, but another order can reverse its sign. r²SCAN has no unique form for spins that can tilt. On 60 random magnets with small cells, in the DFT code but with smearing, older PAW data and coarser k-meshes, the spin–orbit part in its multicollinear form, which we trust less, differed from the projected form's by a median of 21%, and had the other sign for 6."}, "notes": ["The anisotropy is for 0 K, and includes the dipolar energy. We haven't tested the orbital moments against measurements.", "The remaining notes are on the crystal's structure and ground state.", "r²SCAN puts the magnetic metals Cr, Fe and Co too low in energy beside many of their compounds, so one that has been made can seem unstable, most of all where that element is among its competing phases.", "r²SCAN can give a metal moments that are too large, or that the real one lacks, and can choose the wrong order."], "values": {"anisotropy_constant_MJ_per_m3": 0.55, "anisotropy_energy_meV_per_magnetic_atom": 0.078, "easy_axis": "c", "hard_axis": "b", "direction_is_clear_of_the_k_point_error": true, "orbital_moments_μB": {"spins along c": {"Co": 0.072, "Ni": 0.006}, "spins along a": {"Co": 0.062, "Ni": 0.001}}}, "structure": {"cell": {"a": 4.886, "b": 9.06, "c": 4.113}, "sites": [["Co", "8g", 0.2491, 0.0694, 0.25], ["Ni", "4c", 0, 0.3264, 0.25], ["Ga", "4c", 0, 0.819, 0.25]], "relaxed_in": "r²SCAN", "starting_structure": "a calculated one from the Open Quantum Materials Database"}, "ground_state": {"method": "r²SCAN", "program": "dft", "energy_above_hull_meV_per_atom": 84, "magnetic_order": "antiferromagnetic"}, "notes_on_the_results": {"notes": ["In the calculated order, spins are parallel out to 3.43 Å, and opposed in all of the Co–Co pairs at 3.87 Å and in none at 4.11 Å. The real crystal's pattern can be another.", "Spin–orbit coupling is added to the collinear state by second variation. In r²SCAN the spin moments within atomic spheres are Co ±1.84, Ni ±0.16 μB.", "The easiest direction is c. Spins along a cost 0.078 meV per magnetic atom more, and along b, the hardest, 0.082. The barrier between the first two is K = 0.55 MJ/m³, to within about 0.01 from the k-points and how they are summed.", "In meV per magnetic atom, the energy along a less that along c is made of +0.082 from spin–orbit coupling in second variation with smearing, +0.003 from removing the smearing and −0.007 from the dipolar fields between the atoms (without a sample's shape). Half the change in each element's spin–orbit energy is Co +0.103, Ni −0.018, Ga −0.002. That splits what two elements cause together equally between them, and would add up to the first part if second order were exact.", "Orbital moments are means over a site's atoms, projected on orthogonalised (Löwdin) atomic orbitals, in second variation, and positive where parallel to the atom's spin.", "The dipolar part is summed over the spin density of the run without spin–orbit coupling. It leaves out each atom's field on itself, taking an atom to be all the points that lie nearest to it.", "In its projected form, r²SCAN sees the spin density only along the direction that is being tested, so a tilt of the spins away from that direction has no exchange field. Symmetry lets the spins cant when they lie along some of these directions. The projected form leaves out the energy of that canting, which can exceed the whole anisotropy, and reverse its sign.", "The finest k-mesh has 1,728 points. The directions' energies are summed on it by tetrahedra, which have no smearing but converge more slowly with the k-mesh. The density, the spin and orbital moments and the elements' shares have a Gaussian smearing of 0.1 eV. The PAW data and the cutoff, of 561 eV, are the defaults of the DFT code."]}, "run_times": {"this_property": ["r²SCAN single point (16 atoms, 216 k-points, spin-polarised): 47 s on 8 vCPUs (Intel Xeon).", "NumPy and SciPy, dipolar sum over the spin density: 9 s on 8 vCPUs (Intel Xeon).", "r²SCAN single point with force-theorem magnetic anisotropy, continued from the converged state (16 atoms, 216 k-points, 1,728-point k-mesh for the non-self-consistent bands, spin-polarised): 14 min on 8 vCPUs (Intel Xeon).", "Together these used 2.0 vCPU-hours."]}}